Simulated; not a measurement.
{"property": "capture of carriers at a defect's level", "host": "hexagonal La₂O₃", "formula": "La2O3", "space_group": "P-3m1", "defect": "Co on a site of La", "symbol": "Co_La", "level": "(-1/-2)", "method": "Every value is calculated by DFT, and not measured, in our plane-wave PAW DFT code. Each is under its method's name: the screened hybrid HSE06; DD-r²SCAN, which is r²SCAN with a share of 1/ε∞ = 0.225 of unscreened exact exchange; the middle-range hybrid HISS; or plain r²SCAN, whose gap is too narrow. The cell has 120 sites, on r²SCAN's lattice, with one mean-value k-point and smooth cutoffs centred on 510 eV (HSE06 and HISS) and 540 eV (DD-r²SCAN and r²SCAN). Each charge's start came from a search of many sites, shapes and spins in r²SCAN and HSE06. HSE06 relaxed those starts. To find two states that a downhill path joins, one charge's structure is then given the other charge and relaxed. Each method relaxed both states at those spins, and followed each along the line through the minima, with closed shells kept unpolarised. Lower electronic states were searched for at both minima's structures, and not at the other points. The points take a looser SCF tolerance than the default, which moved a test's energy by under 0.2 meV. Where the carrier leaves its orbital on the defect, the difference of the two curves is extended as a straight line. Levels have Kumagai and Oba's correction (Phys. Rev. B 89, 195205), and count from that method's own band edges. The ions beyond the cell are added, as a second vibration that a point charge displaces, to the relaxation energies, Huang–Rhys factors, light, barriers and cross-sections. Cross-sections follow Alkauskas, Yan and Van de Walle (Phys. Rev. B 90, 075202), on each method's anharmonic curves. All take HSE06's electron–phonon coupling with the bands within 26 meV of the edge, uncorrected for the cell's charge, and a point charge's Sommerfeld factor at HSE06's harmonic mean mass. That analysis is by our own code. There is no spin–orbit coupling, dispersion term, vibrational entropy or narrowing of the gap by vibrations.", "lab_check": {"result": "This kind missed most of the marks that were set before it was compared with measurements. Only its levels passed. The figures are HSE06's, mostly for Si, Ge and GaN, and no gate oxide or silicon nitride was checked.", "levels": "Passed in HSE06 and DD-r²SCAN, and missed in the other two. 55 of 57 were found, and missed by 0.13 eV on average (10% of the gap), and by up to 0.67. DD-r²SCAN's missed by 0.13, HISS's by 0.18 and r²SCAN's by 0.28. Differences within a host missed by 0.14 eV, which is 90% of their mean size, though those over 0.2 eV had the right sign in 93% of pairs. The only three in oxides (Ga₂O₃ and ZnO) were all about 0.4 eV too shallow (34 to 71% of their depth). HSE06's gaps of GaN and AlN are 8% too narrow, and the other hybrids' 5 to 16% too wide. Oxides' gaps may be further off.", "relaxation_energies": "Missed. 20 were too large by 0.17 eV on average (53% of the measured mean), as an offset and not a factor, and the other hybrids' were larger still. In GaN about 0.07 eV of that comes from how the measured ones are defined. Changes within a host were good to 28%, and those over 0.1 eV had the right sign in 96% of pairs. Ten phonon energies were 37% too low, largely as they leave out the ions beyond the cell.", "light": "Missed. All 16 energies were too low, by 0.45 eV on average (17%; DD-r²SCAN's missed by 12% and HISS's by 11%) and by up to 1.3 in ZnO, though changes over 0.2 eV within a host all had the right sign. Ten widths in GaN were within 11% on average, but their order was unreliable.", "cross_sections": "Missed badly. 30 of 44 got a value. The 16 that release under three times their relaxation energy were off by a median factor of 10, and by up to 10⁵. The other 14 were off by a median factor of about 6,000, and by up to 10¹⁰ or more, nearly all too low, as were all 7 at attractive centres.", "barriers": "Missed. The cross-sections' own had a value for only 11, which missed by 0.02 eV on average, or as much as their size. Of the 16 classical barriers on the curves, 8 were under 0.1 eV, and the rest were 0.12 to 2.3 eV. So a high barrier or a small cross-section here doesn't show that the real capture is slow."}, "known_error": "A random sample, of 69 levels of 25 defects, was repeated in HSE06 in a cell about twice as large, at one k-point. In gaps over 2 eV the levels moved by 0.3% of the gap on average, the relaxation energies by 1.5% of their mean and the barriers by 5% of theirs. In narrower gaps those were 1.3%, 7% and 27%, the last mostly in a few cases. Cross-sections typically moved under twofold, but at worst by over 10⁵ (in Ge). By the later, fuller set of those repeats, about one in nine distances between the minima, and one in seven Huang–Rhys factors, moved by 10% or more. Searching 26 crossings in all coordinates changed their barriers by about 20% of their mean, and lowered 5 by over 0.1 eV. In a small cell, VASP's HSE06 repeated 172 sums of the two relaxation energies to 0.3% of their mean in the wider gaps, and to 0.5% in the narrower. In one more it ended in another electronic state, and was 55% higher. A barrier that rests on an extended curve is rough. Searching 47 defects again, with three times the random moves, found a state that was over 0.1 eV lower at 5 of their 154 stable charges (3%), all in oxides.", "definitions": "Q is the mass-weighted distance along the straight line from the higher charge's minimum (x = 0) to the lower's (x = 1). A charge's relaxation energy is its energy at the other's structure above its own minimum. Its phonon energy is from the cell's curvature along Q about that minimum, and its Huang–Rhys factor counts the phonons in its relaxation. A barrier on the curves is the least classical energy at which the two states meet, with the carrier at its band's edge. Tunnelling or a crossing off the line can make a real activation energy far lower, and a repulsive centre's field adds to it. Marcus's is (released − λ)²/4λ, for the mean relaxation energy λ, where the two are within twofold. A capture is inverted if it releases more than the final charge's relaxation energy. Light's energies are vertical ones, between the level and that band's edge. They're given where they lie in the gap and both charges keep the carrier on the defect, and don't show that it glows. A width is at half height, for a Gaussian. It takes one vibration along the line for all those in the cell, and so is narrower than they would give wherever soft and stiff ones both take part. A cross-section is for direct capture by many phonons alone, into one final structure, and is the coefficient over √(3kT/m), with the density-of-states mass. It leaves out capture through excited or hydrogen-like states, other vibrations, Auger capture and light, so a real one can be far larger. The carrier is taken to be in its band, though many oxides trap holes by themselves. A host's atom between the sites, with an empty site beside it, has sometimes just swung aside by about 1 Å, with its bonds whole. A small v is a vacancy.", "notes_with_values_in_HSE06_unless_they_name_another_method": ["In this host HSE06 traps a hole with no defect, about 0.29 eV from its band's edge. So a defect binds one only by as much as its level is deeper than that.", "Some of these results are doubtful; see the notes after them."], "band_gap_eV": {"HSE06": 5.24, "DD-r²SCAN": 6.03, "HISS": 5.89, "r²SCAN": 4.23}, "level_above_valence_band_eV": {"HSE06": 3.62, "DD-r²SCAN": 4.75, "HISS": 4.24, "r²SCAN": 2.68}, "distance_between_the_minima_u½Å": {"HSE06": 3.21, "DD-r²SCAN": 9.52, "HISS": 4.19, "r²SCAN": 2.7}, "longest_move_of_an_atom_Å": {"HSE06": 0.26, "DD-r²SCAN": 1.07, "HISS": 0.37, "r²SCAN": 0.22}, "part_of_each_relaxation_energy_from_ions_beyond_the_cell_eV": 0.31, "states": [{"charge": -1, "net_spin_μB": 3, "structure_in_HSE06": "One Co lies 0.92 Å from a 7-fold site of La, with 3 O at 1.88 to 1.99 Å and 1 La at 3.20 Å. Of the host's other atoms, these have drawn together: O–La from 3.68 to 2.71 Å.", "relaxation_energy_eV": {"HSE06": 1.16, "DD-r²SCAN": 1.81, "HISS": 1.26, "r²SCAN": 1.03}, "phonon_energy_meV": {"HSE06": 27, "DD-r²SCAN": 32, "HISS": 22, "r²SCAN": 30}, "Huang_Rhys_factor": {"HSE06": 36.0, "DD-r²SCAN": 51.0, "HISS": 48.0, "r²SCAN": 29.0}}, {"charge": -2, "net_spin_μB": 2, "structure_in_HSE06": "One Co lies between the sites, with 3 O at 1.91 to 2.28 Å and 2 La at 3.07 to 3.09 Å. A 7-fold site of La is empty, 1.09 Å from the Co. Of the host's other atoms, these have drawn together: O–La from 3.68 to 2.63 Å.", "relaxation_is_a_rough_one_from_an_extended_curve_in": "DD-r²SCAN", "relaxation_energy_eV": {"HSE06": 1.12, "DD-r²SCAN": 1.59, "HISS": 1.35, "r²SCAN": 0.97}, "phonon_energy_meV": {"HSE06": 26, "DD-r²SCAN": 16, "HISS": 24, "r²SCAN": 28}, "Huang_Rhys_factor": {"HSE06": 36.0, "DD-r²SCAN": 84.0, "HISS": 49.0, "r²SCAN": 28.0}}], "electron_capture": {"reaction": "Co_La(-1) + e⁻ → Co_La(-2)", "centre": "repulsive", "energy_released_eV": {"HSE06": 1.62, "DD-r²SCAN": 1.28, "HISS": 1.65, "r²SCAN": 1.55}, "barrier_rests_on_an_extended_curve_in": "DD-r²SCAN and HISS", "barrier_on_the_curves_eV": {"HSE06": 0.06, "DD-r²SCAN": 0.04, "HISS": 0.02}, "Marcus's_barrier_eV": {"HSE06": 0.05, "DD-r²SCAN": 0.03, "HISS": 0.02, "r²SCAN": 0.07}, "emitted_light_eV": {"HSE06": 0.49, "HISS": 0.3, "r²SCAN": 0.58}, "its_width_at_0_K_eV": {"r²SCAN": 0.45}, "absorbed_light_that_frees_the_carrier_eV": {"HSE06": 2.78, "DD-r²SCAN": 3.1, "HISS": 2.91, "r²SCAN": 2.58}, "direct_multiphonon_cross_section_at_300_K_cm²": {"HSE06": 2.2e-17, "HISS": 1.1e-16, "r²SCAN": 6.3e-18}, "its_range_among_the_hybrids_in_decades": 0.7, "in_HSE06": {"coupling_eV_per_u½Å": 0.0088, "coupling_taken_at": "Co_La(-2)", "Sommerfeld_factor_at_300_K": 0.052, "coefficient_at_300_K_cm³_per_s": 2.5e-10, "cross_section_cm²": {"150 K": 5.8e-18, "450 K": 4.3e-17}, "its_activation_energy_near_300_K_eV": 0.05}}, "hole_capture": {"reaction": "Co_La(-2) + h⁺ → Co_La(-1)", "centre": "attractive", "energy_released_eV": {"HSE06": 3.62, "DD-r²SCAN": 4.75, "HISS": 4.24, "r²SCAN": 2.68}, "barrier_on_the_curves_eV": {"DD-r²SCAN": "not found, as the level stops moving"}, "Marcus's_barrier_eV": {"HSE06": 1.34, "DD-r²SCAN": 1.36, "HISS": 1.65, "r²SCAN": 0.7}, "emitted_light_eV": {"HSE06": 2.46, "DD-r²SCAN": 2.93, "HISS": 2.98, "r²SCAN": 1.65}, "its_width_at_0_K_eV": {"HSE06": 0.48, "HISS": 0.47, "r²SCAN": 0.47}, "absorbed_light_that_frees_the_carrier_eV": {"HSE06": 4.74, "HISS": 5.6, "r²SCAN": 3.65}, "doubts_on_the_cross_section": "In HSE06 the capture releases over three times its relaxation energy, where one vibration gives far too little, and other routes usually take over. An attractive centre often captures much faster through its hydrogen-like states.", "direct_multiphonon_cross_section_at_300_K_cm²": {"HSE06": "under 1e-24", "HISS": "under 1e-24", "r²SCAN": 6.4e-20}, "in_HSE06": {"coupling_eV_per_u½Å": 0.049, "coupling_taken_at": "Co_La(-1)", "Sommerfeld_factor_at_300_K": 17.0}}, "agreement_between_methods": {"the_level_lies": {"in the gap's upper half": "HSE06, DD-r²SCAN, HISS and r²SCAN"}, "the_lower_barrier_on_the_curves_is": {"the electron's": "HSE06, HISS and r²SCAN"}, "the_electron's_capture_is": {"inverted": "HSE06, HISS and r²SCAN", "not inverted": "DD-r²SCAN"}, "the_hole's_capture_is": {"inverted": "HSE06, DD-r²SCAN, HISS and r²SCAN"}, "range_of_λ_among_the_hybrids_as_percent_of_its_mean": 40}, "atoms_in_HSE06": {"orbital_that_takes_the_carrier": "By Löwdin's projections at x = 0.5 and one k-point, which can make like atoms differ, it has 85% on Co1 (mostly d), and 0% on the half of the atoms that is furthest from the defect.", "bonds_and_near_distances_that_change_most_Å_from_-1_to_-2": ["O3–Co1 1.991 → 2.276", "O3–La3 2.801 → 2.538", "La2–Co1 3.261 → 3.088", "La1–Co1 3.198 → 3.071", "O3–La2 2.750 → 2.635", "O3–La1 2.741 → 2.635"], "columns": "atom | place at x = 0, in Å from the defect's middle | move to x = 1, in Å | moments at x = 0 and 1, in μB | Bader charges likewise", "nearest_atoms": ["Co1 | 0.00 0.00 0.00 | 0.11 -0.08 -0.20 | 2.65 1.97 | 1.24 0.69", "O1 | -0.74 -1.62 -0.61 | -0.04 -0.10 0.00 | 0.09 0.03 | -1.37 -1.38", "O2 | 1.01 1.46 -0.62 | 0.08 0.04 0.03 | 0.09 0.03 | -1.38 -1.38", "O3 | 1.12 -0.69 1.50 | 0.22 -0.12 0.08 | 0.10 0.03 | -1.42 -1.45", "La1 | 3.17 0.44 0.06 | -0.03 -0.05 0.01 | 0.00 -0.02 | 2.12 2.10", "La2 | 1.20 -3.03 0.06 | 0.00 0.07 0.00 | 0.01 -0.02 | 2.12 2.11", "O4 | -2.81 1.60 -0.67 | -0.07 0.04 -0.03 | 0.00 0.00 | -1.38 -1.38", "O5 | -0.80 0.45 -3.26 | -0.03 0.03 -0.06 | 0.01 0.01 | -1.41 -1.41", "La3 | 3.12 -1.84 3.08 | -0.02 0.01 0.00 | 0.01 0.00 | 2.13 2.12"]}, "curves_in_HSE06": {"columns": "x | Q in u½Å | the cell's energy in eV above its own minimum, of Co_La(-1) | of Co_La(-2). Brackets mark a point that the curve leaves out, as one charge's electrons are changing their state there or before it, and a dash one that wasn't obtained.", "points": ["-1.49 | -4.80 | 2.648 | –", "-1.15 | -3.71 | 1.443 | –", "-0.79 | -2.55 | 0.628 | (2.386)", "-0.40 | -1.28 | 0.149 | 1.582", "0.00 | 0.00 | 0.000 | 0.816", "0.25 | 0.80 | 0.055 | 0.463", "0.50 | 1.61 | 0.218 | 0.209", "0.75 | 2.41 | 0.484 | 0.053", "1.00 | 3.21 | 0.852 | 0.000", "1.41 | 4.52 | 1.674 | 0.147", "1.82 | 5.84 | 2.779 | 0.611", "2.23 | 7.15 | 4.153 | 1.412", "2.64 | 8.49 | 5.836 | 2.614"]}, "host_crystal": {"primitive_cell_Å": ["3.9352 0.0000 0.0000", "-1.9676 3.4080 0.0000", "0.0000 0.0000 6.1270"], "supercell_matrix": [[2, 4, 0], [2, -2, 0], [-1, -2, -2]], "nearest_image_Å": 13.6, "means_over_directions_in_r²SCAN": {"optical_permittivity": 4.45, "static_permittivity": 26.2, "mean_longitudinal_optical_phonon_meV": 64}, "masses_of_one_band_and_valley_in_HSE06": {"electron": {"density_of_states": 1.0, "harmonic_mean": 1.0}, "hole": {"density_of_states": 2.3, "harmonic_mean": 1.9}}}, "notes_on_the_results": {"notes_with_values_in_HSE06_unless_they_name_another_method": ["This Co_La(-1) lies 0.47 eV above the lowest that was found at that charge, and so is metastable. The level between the two charges' lowest states is at 4.10 eV from the valence band's edge.", "In Co_La(-2), Co has left its site.", "In HSE06, DD-r²SCAN and r²SCAN a second electron changes its orbital between the two states, so a real capture probably passes through an excited state.", "In DD-r²SCAN an atom ended over 0.25 Å from its start, so the values are for another structure than HSE06's.", "In DD-r²SCAN the level stops moving along the line before it reaches the valence band. An excited state, which an extended curve may follow, or other motions could still take it there, so this doesn't show that holes are captured slowly.", "In DD-r²SCAN and HISS the carrier changes its orbital on the defect between the minima. The curves keep to one orbital, so barriers beyond that change are less sure.", "In DD-r²SCAN an atom moves by over 0.6 Å, so one straight vibration describes the change only roughly."]}, "run_times": ["HSE06 relaxation and search for lower electronic states in our DFT code, 4 runs (120 atoms): 37 to 73 s each on one H100.", "HSE06 in our DFT code: both charges' relaxations, the points of both curves, and the searches for lower electronic states (120 atoms): 423 s on one H100.", "HSE06 relaxation of the perfect supercell, and band edges in the primitive cell, in our DFT code (120 atoms): 19 s on one H200.", "HSE06 electron–phonon couplings with the band edges in our DFT code (120 atoms): 293 s on one H100.", "DD-r²SCAN in our DFT code: both charges' relaxations, the points of both curves, and the searches for lower electronic states (120 atoms): 683 s on one H100.", "DD-r²SCAN relaxation of the perfect supercell, and band edges in the primitive cell, in our DFT code (120 atoms): 19 s on one H200.", "HISS in our DFT code: both charges' relaxations, the points of both curves, and the searches for lower electronic states (120 atoms): 490 s on one H100.", "HISS relaxation of the perfect supercell, and band edges in the primitive cell, in our DFT code (120 atoms): 31 s on one H200.", "r²SCAN in our DFT code: both charges' relaxations, the points of both curves, and the searches for lower electronic states (120 atoms): 3,480 s on 32 vCPUs (AMD EPYC 9755).", "r²SCAN relaxation of the perfect supercell, and band edges in the primitive cell, in our DFT code (120 atoms): 18 s on 32 vCPUs (AMD EPYC)."]}